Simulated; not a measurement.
{"formula": "BaCdS2", "space_group": "Pnma", "property": "spin–orbit splittings at the band edges", "method": {"name": "r²SCAN with spin–orbit coupling", "program": "dft", "known_error": "In our tests on 11 semiconductors with no atom heavier than tellurium, r²SCAN's split-off energies were typically 5% under the measured ones (in Carrier and Wei, arXiv:cond-mat/0403409), while its gaps are usually too narrow, and its spin splittings have had only one test against measurement (Sakano et al., arXiv:1205.3005)."}, "notes": ["The bands, and so the gap, were made self-consistent with spin–orbit coupling, with no atom moved.", "The crystal has an inversion, which with time reversal keeps every level twofold, so no band's spins are split.", "The remaining notes are on the crystal's structure and ground state.", "The gap in r²SCAN+rVV10 is typically 20 to 30% too narrow, by our tests."], "caution": "The crystal's structure or ground state is in some doubt; see the notes after the results.", "structure": {"cell": {"a": 7.245, "b": 4.188, "c": 13.873}, "sites": [["Ba", "4c", 0.1296, 0.25, 0.142], ["Cd", "4c", 0.3866, 0.25, 0.8915], ["S", "4c", 0.1113, 0.25, 0.7452], ["S", "4c", 0.233, 0.25, 0.4762]], "relaxed_in": "r²SCAN+rVV10", "starting_structure": "a calculated one from the Materials Project"}, "values": {"r²SCAN_gap_without_the_coupling_eV": 2.15, "r²SCAN_gap_with_the_coupling_eV": 2.15, "valence_top_at": "Γ", "conduction_bottom_at": "Γ", "valence_spin_splitting_meV": 0, "valence_spin_splitting_coefficient_α_eV_Å": 0, "conduction_spin_splitting_meV": 0, "conduction_spin_splitting_coefficient_α_eV_Å": 0}, "ground_state": {"method": "r²SCAN+rVV10", "program": "dft", "energy_above_hull_meV_per_atom": 12, "magnetic_order": "none"}, "notes_on_the_results": {"notes": ["Without the coupling, neither edge is a threefold level that lies clear of the other bands, so no split-off energy is given.", "The remaining notes are on the crystal's structure and ground state.", "The crystal's relaxation moved far from the starting structure.", "Learned potentials relaxed some other structures of this formula and put them higher, and DFT didn't calculate them, so one may still be lower."]}, "run_times": {"this_property": ["r²SCAN single point, 2 runs (16 atoms): 16 s (24 k-points) and 25 s (135 k-points) on 4 vCPUs (AMD EPYC).", "r²SCAN single point with band energies (16 atoms, 24 k-points, bands at 44 k-points): 12 s on 16 vCPUs (AMD EPYC).", "r²SCAN single point with band energies (16 atoms, 24 k-points, bands at 4 k-points): 12 s on 4 vCPUs (AMD EPYC).", "r²SCAN+SOC single point with band energies (16 atoms, 24 k-points, with a search for the band edges over many further k-points): 33 s on 16 vCPUs (AMD EPYC).", "Together these used 16 vCPU-minutes."]}}